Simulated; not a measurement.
{"formula": "K2Zn2BiAs", "space_group": "P-6m2", "property": "orbital make-up of the electronic states", "method": {"name": "r²SCAN+rVV10, with Löwdin's projections of the states", "program": "our DFT code", "known_error": "In our tests on 61 crystals, our DFT code and VASP agreed within 0.05 eV on a centre and 1 point on a share nine times in ten, but another choice of orbitals often changes a share by 10 to 60% of itself, and typically moves a centre by 0.1 eV, or by 0.3 for an early metal's d and 0.7 for a metal's p."}, "notes": ["Our DFT code projects the states on free atoms' orbitals, made orthogonal by Löwdin's method, and our own script averages over energy, so counts and shares are approximate.", "A shell's centre is the mean energy of the middle 80% of its filled states, over all its element's atoms, and its marks are the means around their 10% and 90% points. Its count includes its share of the bonds, so a formally empty shell has one too.", "In our tests against measurement (in arXiv:1505.05245 and arXiv:2007.11150), r²SCAN put the d states of Zn and Cd 1.6 to 3.2 eV too high.", "Energies are from the Fermi level, and states are counted down to −17 eV. A shell may have gaps between its marks, so its centre is a mean and needn't be a level. Weight in a distant band can pull a mark far out, and the centre too.", "Densities of states are of both spins, and are converged to about 5%, except beside narrow peaks and in dips. Those at the Fermi level are averaged over about 0.1 eV, so beside a steep edge they take in its tail.", "The empty d shell of K isn't projected on, though those of Ca, Sr and Ba are. So the other atoms' figures take in part of that weight, and can read up to about a fifth higher than they would beside one of those three.", "The rest of the states lies in shells that aren't named, such as most elements' outer s, or in no orbital, as between the atoms. Most metals' empty p shells aren't projected on, so their neighbours' counts and shares take in part of that weight.", "These states are calculated without spin–orbit coupling, which would split Bi 6p."], "caution": "The crystal's structure or ground state is in some doubt; see the notes after the results.", "values": {"filled_shells": {"K 3p": {"electrons_per_atom": 6.0, "centre_eV": -14.94, "lower_mark_eV": -15.0, "upper_mark_eV": -14.9}, "Zn 3d": {"electrons_per_atom": 10.0, "centre_eV": -7.69, "lower_mark_eV": -7.8, "upper_mark_eV": -7.5}, "Bi 6s": {"electrons_per_atom": 1.8, "centre_eV": -11.12, "lower_mark_eV": -11.7, "upper_mark_eV": -7.2}, "Bi 6p": {"electrons_per_atom": 4.6, "centre_eV": -2.26, "lower_mark_eV": -5.2, "upper_mark_eV": -1.0}, "As 4s": {"electrons_per_atom": 1.8, "centre_eV": -10.84, "lower_mark_eV": -11.2, "upper_mark_eV": -7.7}, "As 4p": {"electrons_per_atom": 4.6, "centre_eV": -2.44, "lower_mark_eV": -5.0, "upper_mark_eV": -1.3}}, "states_at_the_fermi_level_per_eV_per_atom": 0.042, "mean_states_per_eV_per_atom_in_ranges_from_the_fermi_level": {"−1.5 to 0 eV": 0.31, "−0.3 to 0 eV": 0.047, "0 to 0.3 eV": 0.018, "0 to 1.5 eV": 0.19}, "shares_at_the_fermi_level_percent": {"Bi 6p": 75, "As 4p": 4, "Zn 3d": 3, "As 4s": 3, "the rest": 15}, "states_at_the_fermi_level_per_eV_per_atom_of_its_element": {"Zn 3d": 0.004, "Bi 6s": 0.0, "Bi 6p": 0.19, "As 4s": 0.007, "As 4p": 0.01}}, "structure": {"cell": {"a": 4.445, "c": 10.252}, "sites": [["K", "2g", 0, 0, 0.2376], ["Zn", "1c", "1/3", "2/3", 0], ["Zn", "1f", "2/3", "1/3", 0.5], ["Bi", "1d", "1/3", "2/3", 0.5], ["As", "1e", "2/3", "1/3", 0]], "relaxed_in": "r²SCAN+rVV10", "starting_structure": "a calculated one from the Open Quantum Materials Database"}, "ground_state": {"method": "r²SCAN+rVV10", "program": "our DFT code", "energy_above_hull_meV_per_atom": 53, "magnetic_order": "none"}, "notes_on_the_results": {"notes": ["Within 1.5 eV of the Fermi level the density of states, per eV and atom and averaged over about 0.1 eV, is highest (0.92) at the lower end of that range. Within 1.5 eV of the Fermi level it is lowest (0.018) at +0.30 eV.", "The remaining notes are on the crystal's structure and ground state.", "The ground state's bands, in r²SCAN+rVV10, touch or overlap only slightly, and that functional can close a real gap."]}, "run_times": {"this_property": ["Our DFT code, r²SCAN+rVV10 single point with density of states (6 atoms, 324 k-points, 2,023-point k-mesh for the density of states): 14 s on 16 vCPUs (Intel Xeon)."]}}